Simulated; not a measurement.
{"what": "Modifying a surface, as before an etch: added N, on bare Si(111), with adatoms and rest atoms (2×2)", "coverage": "24 N atoms in the cell, which is 15.6 per nm², or 2 for each (1×1) cell of the unreconstructed face", "series": "The coverage changes, through 2, 4, 6, 12, 18 and 24 in the cell.", "method": "Plane-wave PAW DFT in our DFT code, with a smooth cutoff centred on 570 eV, a Γ-centred 3×3 mesh, a dipole correction, and Gaussian smearing of 0.02 eV, extrapolated to zero. Slabs and gases were relaxed in r²SCAN+rVV10. RPBE, rev-vdW-DF2 and HSE06 are single points on the r²SCAN+rVV10 structures and lattice, and of those only rev-vdW-DF2 has dispersion. The cell keeps the untreated lattice, so a modified layer can be strained. Energies have no zero-point, thermal or spin–orbit terms, and none is a barrier. Each slab's energy had a search for lower electronic states, spin-polarised ones included (a lighter one in HSE06). Each gas is the lowest of a few shapes, in each functional's own lowest spin, which needn't be the measured ground state.", "starting_surface": "H₁₂Si₇₅, over 153.5 Å². The slab was cut from the bulk crystal, with 3 bilayers, adatoms on T4 sites and an H-capped back. The lowest bilayer and its H are held. The (2×2) pattern is a model of the real face's larger 7×7 reconstruction.", "search": "Basin hopping with short anneals, on the learned potentials PET-MAD-XS and PET-MAD-S (1.6), which have no spin, tried 19,692 structures, with the added atoms on the surface, in its bonds and beneath it. From the lowest, 200 more were tried on another learned potential. The surface's own atoms could move, but none was added or lost. A structure didn't count if a molecule had come off, if two like added atoms had bonded, if one lay among the held atoms, or if it stood over 6 Å above the starting top. DFT calculated 19 of them and relaxed 3, with PET-MAD-S choosing the optimiser's steps. The lowest in this cell needn't be the real surface's form, nor one that it can reach.", "known_errors": "This kind's check against measurements passed for structures, and missed for energies and levels. In r²SCAN+rVV10, 25 bond lengths of adatoms on metals, Si and Ge were off by a mean 1.3% (0.03 Å), and the commonest site was right in all 30 layers, though for I on Ni(100) the lowest structure was a rebuilt one, and not the measured overlayer. It overbound H, O, Cl and I on metals by a mean 12% of the bond to the free atom (0.41 eV in 14 cases, against a mark of 8%), and by 28% in the four with a halogen. On those 14, rev-vdW-DF2 erred by 12% and RPBE by 5%. They take the lowest calculated coverage, which can be below the measured one. In r²SCAN+rVV10, eight changes of a work function, ionisation energy or electron affinity were off by a mean 38% (0.51 eV, against a mark of 25%), and 11 of 12 measured signs were right. The largest error was 87% (2.6 eV), for O on diamond, where the search found a rebuilt layer that the real surface needn't have. No binding energy was checked on a semiconductor. Against nine measured enthalpies of reactions among main-group gases, the bare electronic energies were off by a mean 2% (0.16 eV) in r²SCAN+rVV10, 8% in RPBE, 5% in rev-vdW-DF2 and 2% in HSE06. Against four of tungsten's fluorides, which also lack spin–orbit coupling, r²SCAN+rVV10 overbound by a mean 7% (0.9 eV). Removal energies haven't been checked against measurements, and aren't etch rates. They can jump by several eV between coverages, with how well the hole heals. Of about 1,600 whose remaining atoms another calculation also reached, a fifth were over 10% lower with the rest in its lowest known form. RPBE's removal energies can be far below the others'. In one test each on Si, TiN and HfO₂, relaxing the slabs in RPBE at its own volume raised them by 1, 5 and 19% (up to 0.65 eV), which closed under a fifth of that difference. A second search, twice as hard and from another seed, ended over 0.05 eV a cell above or below the first in 3 of 78 plain overlayers, and in 33 of 76 rebuilt layers. Those 33 differed by a median 3% of the mean reaction energy (0.04 eV), and four by over 10%. On the same structures and one k-point, VASP differed from our DFT code by a mean 0.7% in both 173 reaction energies (0.01 eV) and 100 removal energies (0.03 eV). Lower structures can still have been missed. A rebuilt layer's shift of levels depends on the structure that its search ended in, which all the methods share. In 76 such layers a second search moved it by a mean 22% (0.24 eV) in r²SCAN+rVV10, and by up to 2 eV, with a change of sign. It moved 78 plain overlayers' shifts by a mean 4%, and seven of those by 0.05 to 0.5 eV.", "lowest_structure_in_r²SCAN+rVV10": "Back bonds broken in the cell: 42. Added atoms that lie beneath a neighbour: 9. Atoms other than H, N, O, S and halogens that lie over 1.2 Å from the starting places that they best match: 12 Si (up to 2.1 Å; 3 lifted by over 1.5 Å, and at most 1.5). With so many moved, another matching of the atoms could give far fewer broken and new bonds. New bonds among the surface's own atoms: 3 Si–Si.", "reaction_energies_eV (negative is downhill)": [{"reaction": "1/2 N₂(g) → N(surface)", "mean_from_the_starting_surface": {"r²SCAN+rVV10": -1.74, "RPBE": -1.11, "rev-vdW-DF2": -1.57, "HSE06": -1.56}, "methods_on_its_sign": "they agree", "mean_from_18_to_24_in_the_cell": {"r²SCAN+rVV10": -1.83, "RPBE": -1.28, "rev-vdW-DF2": -1.7, "HSE06": -1.66}}, {"reaction": "N(g) → N(surface)", "mean_from_the_starting_surface": {"r²SCAN+rVV10": -6.54, "RPBE": -6.17, "rev-vdW-DF2": -6.72, "HSE06": -6.46}, "methods_on_its_sign": "they agree"}, {"reaction": "NH₃(g) → N(surface) + 3/2 H₂(g)", "mean_from_the_starting_surface": {"r²SCAN+rVV10": -0.75, "RPBE": -0.31, "rev-vdW-DF2": -0.72, "HSE06": -0.45}, "methods_on_its_sign": "they agree"}], "taking_off_an_atom": {"about": "The energy to take one atom of the surface into the gas, alone or with ligands from within 5 Å. PET-MAD-S ranked up to 12 unlike atoms that have enough within that reach, mostly with only their own and the nearest others, and DFT relaxed what the easiest of those left behind. That had no further search, so each value is an upper bound on its reaction's energy in this cell. A lone atom was taken from a modified site. Bonds and moves are net changes, since a like atom can drop into the hole. Only these products were tried.", "from_this_surface": [{"leaves_as": "Si(g)", "its_unpaired_electrons_in_r²SCAN+rVV10": 2, "energy_eV": {"r²SCAN+rVV10": 4.26, "RPBE": 3.86, "rev-vdW-DF2": 4.26, "HSE06": 4.09}, "methods_on_the_sign": "they agree", "bonds_cut": {"Si–Si": 1, "Si–N": 1}, "net_bonds_gained_by_the_rest": {"Si–N": 1}, "atoms_tried": 8, "largest_move_of_the_rest_Å": 0.7}], "from_the_starting_surface": [{"leaves_as": "Si(g)", "its_unpaired_electrons_in_r²SCAN+rVV10": 2, "energy_eV": {"r²SCAN+rVV10": 5.23, "RPBE": 4.85, "rev-vdW-DF2": 5.2, "HSE06": 5.11}, "methods_on_the_sign": "they agree", "bonds_cut": {"Si–Si": 4}, "atoms_tried": 5, "largest_move_of_the_rest_Å": 0.53}]}, "the_modified_layer": {"about": "All in r²SCAN+rVV10, as means over each group. For the surface's own atoms, two numbers are the values before and after the modification. Bonds are judged by distance. A back bond joins two of the starting surface's atoms, other than H and terminal groups, and counts as broken once it's 25% longer or another atom has gone into it. ICOHP (more negative for a stronger covalent bond, and not a bond energy) and the bond order ICOBI come from our DFT code's own, still provisional projection, and compare only between bonds of the same elements. Bader's charges are left out where their basins are in doubt. Löwdin's depend on the projection, and show only trends.", "added_atoms": [{"atoms": "15 N, bonded to 3 Si", "height_over_those_Å": 0.26, "Bader_charge_e": -2.35, "Löwdin_charge_e": -0.96, "N–Si": {"length_Å": 1.78, "range_Å": [1.73, 1.88], "ICOHP_eV": -7.5, "ICOBI": 0.79}}, {"atoms": "9 N, bonded to 3 Si, with at least one of those over 0.6 Å above it", "height_over_those_Å": 0.08, "Bader_charge_e": -2.35, "Löwdin_charge_e": -0.96, "N–Si": {"length_Å": 1.779, "range_Å": [1.74, 1.81], "ICOHP_eV": -7.42, "ICOBI": 0.8}}], "lowest_and_highest_added_atom_over_the_starting_top_Å": [-2.51, 0.48], "mean_distance_to_the_nearest_like_added_atom_Å": {"N": 2.67}, "the_surface's_atoms": [{"atoms": "3 Si, bonded to 1 N of the added atoms", "rise_Å": -0.03, "Bader_charge_e": [0.04, 0.95], "change_of_Löwdin_charge_e": 0.46, "back_bonds_an_atom": {"before": 4.0, "kept": 3.0, "broken": 1.0}, "kept_back_bonds": {"to": "Si", "length_Å": [2.365, 2.36], "ICOHP_eV": [-5.44, -5.53], "ICOBI": [0.912, 0.887]}}, {"atoms": "3 lifted Si, bonded to 1 N of the added atoms", "rise_Å": 1.51, "Bader_charge_e": [0.13, 1.06], "change_of_Löwdin_charge_e": 0.29, "back_bonds_an_atom": {"before": 4.0, "kept": 1.0, "broken": 3.0}, "kept_back_bonds": {"to": "Si", "length_Å": [2.47, 2.359], "ICOHP_eV": [-4.28, -5.01], "ICOBI": [0.852, 0.883]}}, {"atoms": "3 Si, bonded to 2 N of the added atoms", "rise_Å": -0.33, "Bader_charge_e": [0.05, null], "change_of_Löwdin_charge_e": 0.79, "back_bonds_an_atom": {"before": 4.0, "kept": 1.0, "broken": 3.0, "new": {"Si": 1.0}}, "kept_back_bonds": {"to": "Si", "length_Å": [2.409, 2.343], "ICOHP_eV": [-5.06, -5.56], "ICOBI": [0.848, 0.863]}}, {"atoms": "12 Si, bonded to 3 N of the added atoms", "rise_Å": 0.57, "Bader_charge_e": [-0.09, 2.24], "change_of_Löwdin_charge_e": 1.11, "back_bonds_an_atom": {"before": 4.0, "kept": 1.0, "broken": 3.0}, "kept_back_bonds": {"to": "Si", "length_Å": [2.413, 2.352], "ICOHP_eV": [-4.57, -5.22], "ICOBI": [0.829, 0.817]}}, {"atoms": "6 Si, bonded to 4 N of the added atoms", "rise_Å": 0.03, "Bader_charge_e": [0.2, 3.15], "change_of_Löwdin_charge_e": 1.53, "back_bonds_an_atom": {"before": 3.5, "kept": 0.0, "broken": 3.5}}], "broken_back_bonds_in_the_cell": 42}, "levels_eV": {"about": "The edges are the highest filled and lowest empty levels on the mesh, from the vacuum over the top face. The whole slab's are often states of its untreated back, so the upper half's take only levels with a third or more of their weight above about the starting slab's middle, and can jump by 1 eV or more as a level crosses that share. They are a thin slab's, which may be surface states, and aren't the bulk's ionisation energy or electron affinity.", "edges": {"r²SCAN+rVV10": {"before": {"whole_slab": [-5.07, -4.35], "upper_half": [-5.07, -4.35]}, "after": {"whole_slab": [-5.25, -3.83], "upper_half": [-5.45, -3.83]}}, "HSE06": {"before": {"whole_slab": [-5.21, -4.15], "upper_half": [-5.21, -4.15]}, "after": {"whole_slab": [-5.48, -3.65], "upper_half": [-5.69, -3.65]}}}, "rise_of_the_vacuum_level_over_the_held_atoms'_potential": {"r²SCAN+rVV10": 0.03, "RPBE": 0.01, "rev-vdW-DF2": 0.03, "HSE06": 0.1}}, "other_structures": {"others_that_r²SCAN+rVV10_relaxed_to_within_0.01_to_0.2_eV_a_cell": 1}, "structure": {"about": "Relaxed in r²SCAN+rVV10, in Cartesian Å, and without its 36 deepest atoms.", "cell": [[13.315, 0.0, 0.0], [-6.657, 11.531, 0.0], [0.0, 0.0, 29.0]], "added": ["N -2.13 7.62 12.21", "N 4.52 3.77 12.21", "N 4.52 11.46 12.21", "N 0.61 6.29 11.52", "N 7.27 2.45 11.52", "N 7.27 10.13 11.52", "N -3.21 9.64 10.88", "N 3.45 5.79 10.88", "N 10.11 1.95 10.88", "N 1.61 3.49 10.88", "N 1.61 11.18 10.88", "N 8.27 7.33 10.88", "N -0.19 9.04 10.83", "N 6.47 5.19 10.83", "N -0.19 1.35 10.83", "N -1.17 4.01 10.61", "N 5.49 0.17 10.61", "N 5.49 7.85 10.61", "N 2.48 8.30 10.25", "N 9.14 4.46 10.25", "N 2.48 0.62 10.25", "N 1.16 5.68 9.22", "N -5.49 9.52 9.22", "N 7.82 1.83 9.22"], "others": ["Si 10.86 1.38 13.24", "Si 4.21 5.23 13.24", "Si -2.45 9.07 13.24", "Si 11.85 2.45 11.38", "Si -1.47 10.14 11.38", "Si 5.19 6.30 11.38", "Si -0.71 7.40 11.17", "Si 5.95 3.55 11.17", "Si 5.95 11.24 11.17", "Si -3.36 7.86 10.91", "Si 3.30 4.01 10.91", "Si 9.96 0.17 10.91", "Si 0.41 4.77 10.56", "Si 7.07 0.93 10.56", "Si 7.07 8.61 10.56", "Si 2.00 6.66 10.45", "Si -4.66 10.50 10.45", "Si 8.66 2.81 10.45", "Si 1.27 1.91 10.07", "Si 1.27 9.60 10.07", "Si 7.93 5.75 10.07", "Si 4.15 0.79 9.59", "Si -2.50 4.63 9.59", "Si 4.15 8.48 9.59", "Si -2.04 6.87 9.36", "Si 4.61 3.03 9.36", "Si 4.61 10.71 9.36", "Si 1.09 2.00 7.60", "Si 1.09 9.68 7.60", "Si 7.75 5.84 7.60", "Si 7.78 9.57 7.48", "Si 1.12 5.72 7.48", "Si 7.78 1.88 7.48", "Si 11.02 3.86 7.39", "Si 4.36 0.02 7.39", "Si 4.36 7.71 7.39", "Si -2.15 7.65 7.22", "Si 4.51 3.81 7.22", "Si 4.51 11.50 7.22", "Si -0.04 3.85 6.67", "Si 6.61 0.01 6.67", "Si 6.61 7.70 6.67", "Si 0.11 7.71 6.64", "Si 6.77 3.87 6.64", "Si 0.11 0.02 6.64", "Si -3.34 9.59 6.64", "Si 3.31 5.74 6.64", "Si 9.97 1.90 6.64", "Si 3.26 1.93 6.58", "Si 3.26 9.62 6.58", "Si 9.92 5.78 6.58"]}, "run_times": ["r²SCAN+rVV10 relaxation of the starting surface in our DFT code, with other functionals' single points (87 atoms): 509 s on 16 vCPUs (AMD EPYC).", "r²SCAN+rVV10 relaxations of a gas in our DFT code, with other functionals' single points, 5 runs (1 to 4 atoms): 29 to 470 s each on 8 vCPUs (AMD EPYC, Intel Xeon).", "relaxations with the treatment undone, on the learned potential PET-MAD-S (1.6): 46 s on 16 vCPUs (AMD EPYC 9755).", "r²SCAN+rVV10 relaxations of the surfaces that products leave behind, in our DFT code, with other functionals' single points, 2 runs (86 to 110 atoms): 1,273 to 1,283 s each on 16 vCPUs (AMD EPYC).", "HSE06 single points in our DFT code, from r²SCAN+rVV10's states, 2 runs (87 to 111 atoms): 68 to 73 s each on one H100.", "basin hopping on the learned potentials PET-MAD-XS and PET-MAD-S (1.6), 2 runs (111 atoms): 1,761 to 2,377 s each on 16 vCPUs (Intel Xeon).", "random changes to structures, with no calculation: 7 s on 4 vCPUs (AMD EPYC).", "relaxations with a learned potential, and not DFT (111 atoms): 10 s on one shared H100.", "r²SCAN+rVV10 relaxations of a coverage's candidates in our DFT code, with other functionals' single points (111 atoms): 1,862 s on 16 vCPUs (AMD EPYC)."]}